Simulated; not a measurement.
{"formula": "Li3Zn2SbO6", "space_group": "C2/m", "property": "doping limits", "method": {"name": "r²SCAN supercells of the charged native defects, at one k-point, corrected for their size, and set against HSE06's band edges", "program": "VASP 6.6.1, with our DFT code for the band edges and the permittivity, and pydefect 0.10.1 for the correction", "known_error": "Where two crystals' limits differed by 0.75 eV or more, the one with the lower value had reached the higher measured carrier density in 26 of 26 p-type pairs, mostly against three oxides, and 36 of 47 n-type ones, and in wide gaps the limits can be too hopeful by 0.7 eV or more."}, "notes": ["The limits are from vacancies of Li, Zn, Sb and O; interstitial Li, Zn, Sb and O; the antisites O on Li, O on Zn, O on Sb, Li on O, Zn on O, Zn on Li, Sb on O, Sb on Li, Sb on Zn, Li on Zn, Li on Sb and Zn on Sb. Net charges are in brackets, with any spin. With its electrons paired, each is taken at its usual charges, or, if it has none, at growing charges of both signs, up to one that is too great for it, and beyond 4 only as far as its ions' full charges lead. Unpaired electrons are tried where one of those states has a level for them. A listed state needn't be the defect's stable one anywhere in the gap, and at a high charge may include carriers that the host traps beside it. The supercell has 96 atoms, and its images lie 10.4 Å apart. There, at one mean-value k-point, away from Γ, VASP relaxed 152 defect structures with PBEsol, and then, with r²SCAN, each defect's best at each charge that it held. A relaxation stops, often at its first step in the second functional, once it is predicted to gain under 4 meV more in the first or 8 meV in the second, and that gain is counted. One that runs out of steps may have up to 50 meV left. The size correction (after Kumagai and Oba) uses a static permittivity of 14 to 25 by axis.", "A limit is the Fermi level at which the first of these native defects costs nothing, and says nothing of whether a dopant dissolves or is shallow.", "The remaining notes are on the crystal's structure and ground state.", "The gap in r²SCAN is typically 20 to 30% too narrow, by our tests."], "caution": "Some of these results are doubtful; see the notes after them.", "structure": {"cell": {"a": 5.246, "b": 9.035, "c": 5.181, "beta": 110.21}, "sites": [["Li", "2a", 0, 0, 0], ["Li", "4g", 0, 0.329, 0], ["Zn", "4h", 0, 0.1664, 0.5], ["Sb", "2d", 0, 0.5, 0.5], ["O", "4i", 0.263, 0, 0.7284], ["O", "8j", 0.235, 0.3425, 0.7356]], "relaxed_in": "r²SCAN", "starting_structure": "a calculated one from the Materials Project"}, "values": {"host_band_gap_eV": 4.55, "p_type_limit_above_valence_band_eV": 1.37, "n_type_limit_below_conduction_band_eV": 1.73, "growth_for_these_limits": "the best for each doping"}, "ground_state": {"method": "r²SCAN", "program": "our DFT code", "energy_above_hull_meV_per_atom": 13, "magnetic_order": "none"}, "notes_on_the_results": {"notes": ["Aligned by the mean electrostatic potential, HSE06's valence-band top lies 0.94 eV below r²SCAN's, and its conduction-band bottom 0.28 eV above r²SCAN's, whose gap is 3.33 eV with the supercell's settings. These values leave out spin–orbit coupling, which hardly changes the ground state's gap. The chemical potentials are bounded by the crystal's competing phases, calculated in our DFT code with r²SCAN at 0 K, and by O₂ at 1000 K and 1 bar, with free energies from CODATA and the NIST-JANAF tables. Any lower form of its own formula is ignored. These energies put the crystal 13 meV per atom above its competing phases of other formulas, which is within the functional's error, so it is taken as level with them, which narrows the chemical potentials' range or fixes them.", "p-type limit: 1.37 eV, counted from the valence-band top into the gap. With the Fermi level there, Zn on Li (+) costs nothing. This is with chemical potentials, counted from the elements at 0 K, of −2.57 eV for Li, −2.17 eV for Zn, −4.07 eV for Sb and −1.10 eV for O, in equilibrium with O₂ gas at 1000 K and 1 bar, solid ZnO from the Materials Project, solid Li₃SbO₄ from the Materials Project and solid Li₅SbO₅ from the Materials Project.", "In that growth, with the Fermi level at the valence-band top, the formation energies, in the order in which the donors would pin it, are −1.37 eV for Zn on Li (+), −1.18 eV for interstitial Li (+), −3.22 eV for Sb on Zn (3+), −2.13 eV for interstitial Zn (2+), −3.77 eV for Sb on Li (4+), −1.71 eV for the O vacancy (2+), −3.86 eV for interstitial Sb (5+), −1.84 eV for Li on O (3+), −2.32 eV for Sb on O (5+), −1.77 eV for Zn on O (4+), −1.75 eV for interstitial Sb (4+, spin 1/2), −1.15 eV for Sb on Li (3+, spin 1/2), −0.16 eV for Zn on O (3+, spin 1/2), −0.19 eV for Sb on O (4+, spin 1/2), −0.02 eV for Sb on Zn (2+, spin 1/2), 0.18 eV for Li on O (2+, spin 1/2), 0.73 eV for interstitial Sb (3+), 0.81 eV for Sb on Li (2+), 0.94 eV for Zn on O (2+), 0.54 eV for the O vacancy (+, spin 1/2), 1.91 eV for Sb on O (3+), 3.01 eV for O on Li (2+, spin 1/2), 2.15 eV for Li on O (+), 2.57 eV for Sb on Zn (+), 6.17 eV for Sb on O (2+, spin 1/2), 3.87 eV for O on Li (+), 4.71 eV for Zn on O (+, spin 1/2), 5.29 eV for O on Zn (+, spin 1/2), 7.40 eV for O on Sb (+, spin 1) and 9.04 eV for Sb on O (+). For a lower form of Zn on O (4+) and Sb on O (7+) there is only a rough estimate from PBEsol, by which each would pin the Fermi level later. Zn on Li (+) has 6 O at 2.09 to 2.16 Å, where Li had 6 O at 2.14 to 2.21 Å.", "n-type limit: 1.73 eV, counted from the conduction-band bottom into the gap. With the Fermi level there, Li on Zn (−) costs nothing. This is with chemical potentials, counted from the elements at 0 K, of −2.18 eV for Li, −0.87 eV for Zn, 0.00 eV for Sb and −2.41 eV for O, in equilibrium with elemental Sb, solid ZnO from the Materials Project, solid Li₃SbO₄ from the Materials Project and solid LiSbO₂ from the Materials Project.", "In that growth, with the Fermi level at the conduction-band bottom, the formation energies, in the order in which the acceptors would pin it, are −1.73 eV for Li on Zn (−), −2.13 eV for the Zn vacancy (2−), −0.92 eV for the Li vacancy (−), −2.12 eV for Zn on Sb (3−), −2.27 eV for Li on Sb (4−), −1.53 eV for the Sb vacancy (5−), 0.17 eV for Li on Sb (3−, spin 1/2), 0.57 eV for the Sb vacancy (4−, spin 1/2), 0.48 eV for Zn on Sb (2−, spin 1/2), 1.41 eV for O on Zn (4−), 2.18 eV for O on Sb (5−), 2.00 eV for O on Zn (3−, spin 1/2), 2.34 eV for O on Li (3−), 3.60 eV for O on Sb (4−, spin 1/2), 2.05 eV for O on Zn (2−), 2.74 eV for interstitial O (2−), 3.27 eV for O on Li (2−, spin 1/2), 4.92 eV for Li on O (3−), 5.23 eV for Sb on O (3−), 5.81 eV for O on Sb (3−), 4.94 eV for Li on O (2−, spin 1/2), 5.51 eV for Zn on O (2−), 5.68 eV for Sb on O (2−, spin 1/2), 3.64 eV for O on Li (−), 7.71 eV for O on Sb (2−, spin 1/2), 3.90 eV for interstitial O (−, spin 1/2), 4.49 eV for O on Zn (−, spin 1/2), 4.93 eV for Li on O (−), 5.17 eV for Sb on O (−), 6.10 eV for Zn on O (−, spin 1/2) and 10.64 eV for O on Sb (−). Where a defect costs more at a greater charge, by these energies it never takes that charge with the Fermi level in the gap. For O on Sb (7−) there is only a rough estimate from PBEsol, by which it would pin the Fermi level later. Li on Zn (−) has 6 O at 2.13 to 2.19 Å, where Zn had 6 O at 2.11 to 2.14 Å.", "HSE06 often falls short in a gap this wide. DD-RSH-CAM, a hybrid whose exact exchange follows the crystal's screening in r²SCAN, puts the band edges 6.4 eV apart, by our DFT code and without spin–orbit coupling. In oxides that is often 0.5 eV or more too wide. With its edges in place of HSE06's, the same defects would give a p-type limit of 2.75 eV and an n-type limit of 2.15 eV. In our tests on four oxides and nitrides, published n-type limits lay within about 0.2 eV of DD-RSH-CAM's, and three p-type ones between the two hybrids'.", "O on Li (3+), O on Zn (2+), O on Sb (3+) and O on Sb (2+) are left out, since each doesn't hold that charge here, and takes electrons from the valence band or from distant atoms. Zn on O (4−) and Zn on O (3−) are left out, since each doesn't hold that charge here, and gives electrons to the conduction band or to distant atoms. Whether a defect holds a charge was tested only in PBEsol or r²SCAN, so a state that is left out might be held with the Fermi level between r²SCAN's band edge and HSE06's. A hole or an electron in a wide orbital that is made of a band's own states is taken to move with that band's edge from r²SCAN to HSE06. The formation energies above include that change, which is 0.94 eV for O on Zn (+, spin 1/2)."]}, "run_times": {"this_property": ["Our DFT code, r²SCAN single point (12 atoms, 100 k-points): 9 s on 4 vCPUs (AMD EPYC).", "Our DFT code, HSE06 single point with band energies (12 atoms, 40 k-points, bands at 2 k-points): 23 s on 16 vCPUs (AMD EPYC).", "Our DFT code, r²SCAN single point with band energies (12 atoms, 180 k-points, bands at 4 k-points): 12 s on 4 vCPUs (AMD EPYC).", "Our DFT code, r²SCAN DFPT Γ-point phonons, permittivity and Born charges with their ground state (12 atoms, 100 k-points, further k-points of its own for the field's response): 21 s on 16 vCPUs (AMD EPYC).", "pydefect, finite-size charge corrections, 216 runs: 1 to 4 s each on 4 vCPUs, summing to 8.7 min.", "Our DFT code, r²SCAN DFPT permittivity and Born charges with their ground state (12 atoms, 100 k-points, further k-points of its own for the field's response): 10 s on 16 vCPUs (AMD EPYC).", "Our DFT code, RPA@r²SCAN dielectric matrix at one q-point with its ground state (12 atoms, 5 k-points, 1,034 empty bands, 150 eV screening cutoff): 13 s on 16 vCPUs (AMD EPYC).", "Our DFT code, DD-RSH-CAM single point (12 atoms, 40 k-points): 19 s on 16 vCPUs (AMD EPYC).", "Our DFT code, DD-RSH-CAM's screened stand-in single point with band energies (12 atoms, 40 k-points, bands at 2 k-points): 39 s on 16 vCPUs (AMD EPYC).", "Its runs, timed or not, include those on the perfect crystal, and any on an element, but not those behind its hull of competing phases."]}}